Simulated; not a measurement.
{"formula": "Zn3CoAl8O16", "space_group": "P-4m2", "property": "altermagnetism and spin splitting", "method": {"name": "r²SCAN+U (U = 2.3 eV on Co)", "program": "dft", "known_error": "Its classing of a given order agreed with a second analysis for all 137 antiferromagnets in our tests, so it is as sure as the calculated order and structure."}, "notes": ["The remaining notes are on the crystal's structure and ground state.", "In our tests on oxides, the gap in r²SCAN with a U missed measured ones by 0.5 eV on average, and was about as often too wide as too narrow.", "r²SCAN+U can choose the wrong magnetic order, or give one to a crystal that really has none."], "structure": {"cell": {"a": 5.718, "c": 8.086}, "sites": [["Zn", "1a", 0, 0, 0], ["Zn", "2g", 0, 0.5, 0.2498], ["Co", "1c", 0.5, 0.5, 0.5], ["Al", "4j", 0.25, 0, 0.3746], ["Al", "4k", 0.2497, 0.5, 0.8753], ["O", "4j", 0.2218, 0, 0.6108], ["O", "4j", 0.2781, 0, 0.1386], ["O", "4k", 0.2206, 0.5, 0.6402], ["O", "4k", 0.2784, 0.5, 0.1109]], "relaxed_in": "r²SCAN+U (U = 2.3 eV on Co)", "starting_structure": "a calculated one from the Alexandria database"}, "values": {"is_altermagnet": false, "largest_spin_moment_within_a_sphere_μB": 2.5}, "ground_state": {"method": "r²SCAN+U", "program": "dft", "energy_above_hull_meV_per_atom": 0, "magnetic_order": "antiferromagnetic"}, "notes_on_the_results": {"notes": ["In the calculated order, spins are opposed in all of the Co–Co pairs at 5.72 Å and in 1/3 at 8.09 Å. The real crystal's pattern can be another.", "It isn't an altermagnet, since a translation takes one spin's atoms to the other's, which makes the two spins' bands the same at every k-point. None of the orders that were searched is one."]}}